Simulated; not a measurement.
{"formula": "IrP2", "space_group": "P2_1/c", "property": "orbital make-up of the electronic states", "method": {"name": "r²SCAN, with Löwdin's projections of the states", "program": "our DFT code", "known_error": "In our tests on 61 crystals, our DFT code and VASP agreed within 0.05 eV on a centre and 1 point on a share nine times in ten, but another choice of orbitals often changes a share by 10 to 60% of itself, and typically moves a centre by 0.1 eV, or by 0.3 for an early metal's d and 0.7 for a metal's p."}, "notes": ["Our DFT code projects the states on free atoms' orbitals, made orthogonal by Löwdin's method, and our own script averages over energy, so counts and shares are approximate.", "A shell's centre is the mean energy of the middle 80% of its filled states, over all its element's atoms, and its marks are the means around their 10% and 90% points. Its count includes its share of the bonds, so a formally empty shell has one too.", "Energies are from the valence-band top, and states are counted down to −12 eV, or −17 for P 3p. A shell may have gaps between its marks, so its centre is a mean and needn't be a level. Weight in a distant band can pull a mark far out, and the centre too.", "The shares of the highest filled and the lowest empty state are means over any states that are degenerate with them. Those within 0.3 eV can differ, since a flatter band nearby can outweigh that state.", "The rest of the states lies in shells that aren't named, such as most elements' outer s, or in no orbital, as between the atoms. Most metals' empty p shells aren't projected on, so their neighbours' counts and shares take in part of that weight.", "These states are calculated without spin–orbit coupling, which would split Ir 5d."], "structure": {"cell": {"a": 5.77, "b": 5.806, "c": 5.87, "beta": 111.32}, "sites": [["Ir", "4e", 0.2279, 0.0011, 0.2085], ["P", "4e", 0.1654, 0.1235, 0.8119], ["P", "4e", 0.3422, 0.6183, 0.1298]], "relaxed_in": "r²SCAN", "starting_structure": "a calculated one from the Materials Project"}, "values": {"filled_shells": {"Ir 5d": {"electrons_per_atom": 7.8, "centre_eV": -3.62, "lower_mark_eV": -6.7, "upper_mark_eV": -1.5}, "P 3p": {"electrons_per_atom": 3.4, "centre_eV": -4.14, "lower_mark_eV": -8.3, "upper_mark_eV": -1.0}}, "shares_within_0.3_eV_of_the_valence_band_top_percent": {"P 3p": 76, "Ir 5d": 15, "the rest": 9}, "shares_within_0.3_eV_of_the_conduction_band_bottom_percent": {"Ir 5d": 48, "P 3p": 45, "the rest": 7}, "shares_of_the_highest_filled_state_percent": {"P 3p": 88, "Ir 5d": 3, "the rest": 9}, "shares_of_the_lowest_empty_state_percent": {"Ir 5d": 49, "P 3p": 44, "the rest": 7}}, "ground_state": {"method": "r²SCAN", "program": "our DFT code", "energy_above_hull_meV_per_atom": 0, "magnetic_order": "none"}, "notes_on_the_results": {"notes": ["The remaining notes are on the crystal's structure and ground state.", "At its size, the gap in r²SCAN is typically 20 to 40% too narrow, by our tests, and can be under half the real one."]}, "run_times": {"this_property": ["Our DFT code, r²SCAN single point with density of states (12 atoms, 180 k-points, 1,100-point k-mesh for the density of states): 22 s on 16 vCPUs (AMD EPYC)."]}}